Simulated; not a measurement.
{"material": "amorphous Zr₀.₉Dy₀.₁O₁.₉₅ on 4H-SiC", "family": "amorphous insulators on GaN and silicon carbide", "design": {"channel": "4H-SiC", "host": "Zr", "guest": "Dy", "share": 0.1, "nitrogen": 0}, "what": "one periodic stack of amorphous Zr₀.₉Dy₀.₁O₁.₉₅ and 4H-SiC(0001), with two interfaces", "formula": "Dy4Zr31C120H24O80Si120", "method": "Quenched from the melt with the learned potential PET-MAD, and partly relaxed in r²SCAN (our DFT code) with the channel's inner planes held. The barriers use this stack's line-up, HSE06 edges for the channel, and dielectric-dependent PBE0 edges for the vibrating glass. The channel is two mirrored halves, whose backs are capped with hydrogen and face each other across a gap.", "check_against_measurements": {"summary": "Barriers for holes were compared with 18 photoemission values from three groups, mostly of simple oxides on GaN. A change of insulator within one group's values was 0.63 eV off, against 1.03 eV for predicting no change, but among the metal oxides alone it was hardly better than predicting no change. Barriers for electrons failed the same check (1.6 eV off, no better than no change), and oxynitrides, the interface's own dipole and the other properties are unchecked.", "properties": {"barrier for holes": {"bar": "missed, with an error in a change of 0.63 eV, where 0.5 was allowed and predicting no change gives 1.03", "least_change_taken_as_resolved": "0.65 eV"}}, "failed": {"barrier for electrons": "an error in a change of 1.63 eV, against a bar of 0.50 and 1.60 for predicting no change"}}, "known_limit": "Against 12 measured cases on GaN and SiC, ten of this method's conduction edges were within about 0.8 eV, as often high as low. MgO's was about 3 eV too low, and that of an oxide of Al and Ti 1.5 eV too high. So a change in the barrier for electrons between insulators was no better than predicting none. Where our DFT code holds a lanthanide's 4f shell in the core, it uses pslibrary's PAW files with an added f projector. That projector was set by agreement with VASP, so a repeat in VASP isn't wholly independent.", "caveats": ["The learned potential treated Dy as Y. DFT has Dy with its 4f shell in the core, so the edges leave out any 4f levels.", "By our own rule, a cell is partly crystallised if its cations' strongest Bragg peak is over half a perfect crystal's. Glassy ones have 0.15 to 0.4 of it, and some lie between.", "The hybrid's gaps of these glasses can miss those of real films by about 2 eV either way. Silica's is 9.9 eV against a measured 8.9 (Afanas'ev and Stesmans, 2000), and MgO's barriers on GaN are 2.3 eV for holes and 0.1 for electrons, against a measured 1.2 and 2.8 (Supardan and colleagues, 2019)."], "quench_ps": 13.8, "partly_crystallised": false, "strongest_bragg_peak_of_the_cations": 0.326, "barriers_ev": {"electrons": 0.003, "holes": 2.357}, "r2scan_gap_at_one_k_point_ev": 2.378, "largest_force_left_ev_angstrom": 0.119, "structure_from_learned_potential": {"lattice_angstrom": [[9.228, 5.328, 0.0], [-9.228, 5.328, 0.0], [0.0, 0.0, 45.542]], "sites_fractional": [["Si", 0.9968, 0.5004, 0.6025], ["Si", 0.1629, 0.8321, 0.6002], ["Si", 0.9965, 0.9975, 0.6019], ["Si", 0.1685, 0.3322, 0.6022], ["Si", 0.328, 0.6651, 0.6022], ["Si", 0.3302, 0.1631, 0.602], ["Si", 0.4983, 0.5048, 0.6021], ["Si", 0.6687, 0.8377, 0.5998], ["Si", 0.5011, 0.0014, 0.6023], ["Si", 0.6646, 0.3326, 0.6038], ["Si", 0.8298, 0.6633, 0.6013], ["Si", 0.8345, 0.1691, 0.6006], ["C", 0.1638, 0.665, 0.5876], ["C", 0.3336, 0.9994, 0.5879], ["C", 0.1653, 0.1649, 0.5881], ["C", 0.3319, 0.501, 0.5881], ["C", 0.4971, 0.8325, 0.5886], ["C", 0.4984, 0.3348, 0.5898], ["C", 0.6656, 0.6677, 0.5877], ["C", 0.8339, 0.0024, 0.5867], ["C", 0.6656, 0.1686, 0.5881], ["C", 0.8295, 0.497, 0.5882], ["C", 0.9955, 0.8308, 0.5876], ["C", 0.0029, 0.3361, 0.5886], ["Si", 0.1661, 0.6659, 0.5464], ["Si", 0.3337, 0.0001, 0.5465], ["Si", 0.1664, 0.1664, 0.5467], ["Si", 0.333, 0.5001, 0.5466], ["Si", 0.499, 0.8332, 0.5467], ["Si", 0.4999, 0.3337, 0.5473], ["Si", 0.6665, 0.6666, 0.5463], ["Si", 0.8337, 0.0006, 0.546], ["Si", 0.6662, 0.1674, 0.5467], ["Si", 0.8324, 0.499, 0.5467], ["Si", 0.9989, 0.8327, 0.5464], ["Si", 0.0009, 0.3341, 0.5468], ["C", 0.1667, 0.5, 0.5327], ["C", 0.3333, 0.8333, 0.5327], ["C", 0.1667, 1.0, 0.5327], ["C", 0.3333, 0.3333, 0.5327], ["C", 0.5, 0.6667, 0.5327], ["C", 0.5, 0.1667, 0.5327], ["C", 0.6667, 0.5, 0.5327], ["C", 0.8333, 0.8333, 0.5327], ["C", 0.6667, 1.0, 0.5327], ["C", 0.8333, 0.3333, 0.5327], ["C", 0.0, 0.6667, 0.5327], ["C", 0.0, 0.1667, 0.5327], ["Si", 0.1667, 0.5, 0.4912], ["Si", 0.3333, 0.8333, 0.4912], ["Si", 0.1667, 1.0, 0.4912], ["Si", 0.3333, 0.3333, 0.4912], ["Si", 0.5, 0.6667, 0.4912], ["Si", 0.5, 0.1667, 0.4912], ["Si", 0.6667, 0.5, 0.4912], ["Si", 0.8333, 0.8333, 0.4912], ["Si", 0.6667, 1.0, 0.4912], ["Si", 0.8333, 0.3333, 0.4912], ["Si", 0.0, 0.6667, 0.4912], ["Si", 0.0, 0.1667, 0.4912], ["C", 0.1667, 0.6667, 0.4773], ["C", 0.3333, 0.0, 0.4773], ["C", 0.1667, 0.1667, 0.4773], ["C", 0.3333, 0.5, 0.4773], ["C", 0.5, 0.8333, 0.4773], ["C", 0.5, 0.3333, 0.4773], ["C", 0.6667, 0.6667, 0.4773], ["C", 0.8333, 0.0, 0.4773], ["C", 0.6667, 0.1667, 0.4773], ["C", 0.8333, 0.5, 0.4773], ["C", 0.0, 0.8333, 0.4773], ["C", 0.0, 0.3333, 0.4773], ["Si", 0.1667, 0.6667, 0.4359], ["Si", 0.3333, 0.0, 0.4359], ["Si", 0.1667, 0.1667, 0.4359], ["Si", 0.3333, 0.5, 0.4359], ["Si", 0.5, 0.8333, 0.4359], ["Si", 0.5, 0.3333, 0.4359], ["Si", 0.6667, 0.6667, 0.4359], ["Si", 0.8333, 0.0, 0.4359], ["Si", 0.6667, 0.1667, 0.4359], ["Si", 0.8333, 0.5, 0.4359], ["Si", 0.0, 0.8333, 0.4359], ["Si", 0.0, 0.3333, 0.4359], ["C", 1.0, 0.5, 0.4222], ["C", 0.1667, 0.8333, 0.4222], ["C", 0.0, 0.0, 0.4222], ["C", 0.1667, 0.3333, 0.4222], ["C", 0.3333, 0.6667, 0.4222], ["C", 0.3333, 0.1667, 0.4222], ["C", 0.5, 0.5, 0.4222], ["C", 0.6667, 0.8333, 0.4222], ["C", 0.5, 1.0, 0.4222], ["C", 0.6667, 0.3333, 0.4222], ["C", 0.8333, 0.6667, 0.4222], ["C", 0.8333, 0.1667, 0.4222], ["Si", 1.0, 0.5, 0.3806], ["Si", 0.1667, 0.8333, 0.3806], ["Si", 0.0, 0.0, 0.3806], ["Si", 0.1667, 0.3333, 0.3806], ["Si", 0.3333, 0.6667, 0.3806], ["Si", 0.3333, 0.1667, 0.3806], ["Si", 0.5, 0.5, 0.3806], ["Si", 0.6667, 0.8333, 0.3806], ["Si", 0.5, 1.0, 0.3806], ["Si", 0.6667, 0.3333, 0.3806], ["Si", 0.8333, 0.6667, 0.3806], ["Si", 0.8333, 0.1667, 0.3806], ["C", 0.1667, 0.6667, 0.3667], ["C", 0.3333, 0.0, 0.3667], ["C", 0.1667, 0.1667, 0.3667], ["C", 0.3333, 0.5, 0.3667], ["C", 0.5, 0.8333, 0.3667], ["C", 0.5, 0.3333, 0.3667], ["C", 0.6667, 0.6667, 0.3667], ["C", 0.8333, 0.0, 0.3667], ["C", 0.6667, 0.1667, 0.3667], ["C", 0.8333, 0.5, 0.3667], ["C", 0.0, 0.8333, 0.3667], ["C", 0.0, 0.3333, 0.3667], ["H", 0.1667, 0.6667, 0.3432], ["H", 0.3333, 0.0, 0.3432], ["H", 0.1667, 0.1667, 0.3432], ["H", 0.3333, 0.5, 0.3432], ["H", 0.5, 0.8333, 0.3432], ["H", 0.5, 0.3333, 0.3432], ["H", 0.6667, 0.6667, 0.3432], ["H", 0.8333, 0.0, 0.3432], ["H", 0.6667, 0.1667, 0.3432], ["H", 0.8333, 0.5, 0.3432], ["H", 0.0, 0.8333, 0.3432], ["H", 0.0, 0.3333, 0.3432], ["Si", 0.0017, 0.5048, 0.0006], ["Si", 0.1728, 0.8358, 0.9998], ["Si", 0.008, 0.0031, 0.9998], ["Si", 0.166, 0.3386, 0.9987], ["Si", 0.3363, 0.6696, 0.0016], ["Si", 0.3381, 0.1731, 0.9997], ["Si", 0.5007, 0.5036, 0.0008], ["Si", 0.6737, 0.8401, 0.0006], ["Si", 0.5062, 0.0024, 0.9994], ["Si", 0.6669, 0.3345, 0.9991], ["Si", 0.8319, 0.6669, 0.9991], ["Si", 0.8361, 0.1737, 0.9982], ["C", 0.1694, 0.6704, 0.0143], ["C", 0.3382, 0.0039, 0.013], ["C", 0.1703, 0.172, 0.0131], ["C", 0.3328, 0.5012, 0.0139], ["C", 0.5049, 0.837, 0.014], ["C", 0.5028, 0.3369, 0.0136], ["C", 0.6691, 0.6711, 0.0143], ["C", 0.8406, 0.0074, 0.0126], ["C", 0.6694, 0.1691, 0.0132], ["C", 0.8328, 0.5016, 0.0132], ["C", 0.0032, 0.8338, 0.0127], ["C", 0.0001, 0.3364, 0.0136], ["Si", 0.1669, 0.6674, 0.0555], ["Si", 0.3343, 0.0007, 0.0549], ["Si", 0.1673, 0.1679, 0.0549], ["Si", 0.3328, 0.4997, 0.0553], ["Si", 0.501, 0.8341, 0.0554], ["Si", 0.5005, 0.3337, 0.0551], ["Si", 0.6672, 0.6675, 0.0553], ["Si", 0.8349, 0.0018, 0.0548], ["Si", 0.6673, 0.1671, 0.0549], ["Si", 0.8327, 0.5001, 0.0549], ["Si", 0.0005, 0.8331, 0.0548], ["Si", 0.9997, 0.3333, 0.055], ["C", 0.1667, 0.5, 0.069], ["C", 0.3333, 0.8333, 0.069], ["C", 0.1667, 1.0, 0.069], ["C", 0.3333, 0.3333, 0.069], ["C", 0.5, 0.6667, 0.069], ["C", 0.5, 0.1667, 0.069], ["C", 0.6667, 0.5, 0.069], ["C", 0.8333, 0.8333, 0.069], ["C", 0.6667, 1.0, 0.069], ["C", 0.8333, 0.3333, 0.069], ["C", 0.0, 0.6667, 0.069], ["C", 0.0, 0.1667, 0.069], ["Si", 0.1667, 0.5, 0.1106], ["Si", 0.3333, 0.8333, 0.1106], ["Si", 0.1667, 1.0, 0.1106], ["Si", 0.3333, 0.3333, 0.1106], ["Si", 0.5, 0.6667, 0.1106], ["Si", 0.5, 0.1667, 0.1106], ["Si", 0.6667, 0.5, 0.1106], ["Si", 0.8333, 0.8333, 0.1106], ["Si", 0.6667, 1.0, 0.1106], ["Si", 0.8333, 0.3333, 0.1106], ["Si", 0.0, 0.6667, 0.1106], ["Si", 0.0, 0.1667, 0.1106], ["C", 0.1667, 0.6667, 0.1244], ["C", 0.3333, 0.0, 0.1244], ["C", 0.1667, 0.1667, 0.1244], ["C", 0.3333, 0.5, 0.1244], ["C", 0.5, 0.8333, 0.1244], ["C", 0.5, 0.3333, 0.1244], ["C", 0.6667, 0.6667, 0.1244], ["C", 0.8333, 0.0, 0.1244], ["C", 0.6667, 0.1667, 0.1244], ["C", 0.8333, 0.5, 0.1244], ["C", 0.0, 0.8333, 0.1244], ["C", 0.0, 0.3333, 0.1244], ["Si", 0.1667, 0.6667, 0.1659], ["Si", 0.3333, 0.0, 0.1659], ["Si", 0.1667, 0.1667, 0.1659], ["Si", 0.3333, 0.5, 0.1659], ["Si", 0.5, 0.8333, 0.1659], ["Si", 0.5, 0.3333, 0.1659], ["Si", 0.6667, 0.6667, 0.1659], ["Si", 0.8333, 0.0, 0.1659], ["Si", 0.6667, 0.1667, 0.1659], ["Si", 0.8333, 0.5, 0.1659], ["Si", 0.0, 0.8333, 0.1659], ["Si", 0.0, 0.3333, 0.1659], ["C", 1.0, 0.5, 0.1796], ["C", 0.1667, 0.8333, 0.1796], ["C", 0.0, 0.0, 0.1796], ["C", 0.1667, 0.3333, 0.1796], ["C", 0.3333, 0.6667, 0.1796], ["C", 0.3333, 0.1667, 0.1796], ["C", 0.5, 0.5, 0.1796], ["C", 0.6667, 0.8333, 0.1796], ["C", 0.5, 1.0, 0.1796], ["C", 0.6667, 0.3333, 0.1796], ["C", 0.8333, 0.6667, 0.1796], ["C", 0.8333, 0.1667, 0.1796], ["Si", 1.0, 0.5, 0.2211], ["Si", 0.1667, 0.8333, 0.2211], ["Si", 0.0, 0.0, 0.2211], ["Si", 0.1667, 0.3333, 0.2211], ["Si", 0.3333, 0.6667, 0.2211], ["Si", 0.3333, 0.1667, 0.2211], ["Si", 0.5, 0.5, 0.2211], ["Si", 0.6667, 0.8333, 0.2211], ["Si", 0.5, 1.0, 0.2211], ["Si", 0.6667, 0.3333, 0.2211], ["Si", 0.8333, 0.6667, 0.2211], ["Si", 0.8333, 0.1667, 0.2211], ["C", 0.1667, 0.6667, 0.235], ["C", 0.3333, 0.0, 0.235], ["C", 0.1667, 0.1667, 0.235], ["C", 0.3333, 0.5, 0.235], ["C", 0.5, 0.8333, 0.235], ["C", 0.5, 0.3333, 0.235], ["C", 0.6667, 0.6667, 0.235], ["C", 0.8333, 0.0, 0.235], ["C", 0.6667, 0.1667, 0.235], ["C", 0.8333, 0.5, 0.235], ["C", 0.0, 0.8333, 0.235], ["C", 0.0, 0.3333, 0.235], ["H", 0.1667, 0.6667, 0.2585], ["H", 0.3333, 0.0, 0.2585], ["H", 0.1667, 0.1667, 0.2585], ["H", 0.3333, 0.5, 0.2585], ["H", 0.5, 0.8333, 0.2585], ["H", 0.5, 0.3333, 0.2585], ["H", 0.6667, 0.6667, 0.2585], ["H", 0.8333, 0.0, 0.2585], ["H", 0.6667, 0.1667, 0.2585], ["H", 0.8333, 0.5, 0.2585], ["H", 0.0, 0.8333, 0.2585], ["H", 0.0, 0.3333, 0.2585], ["O", 0.33, 0.5502, 0.8129], ["O", 0.6367, 0.8349, 0.6898], ["Zr", 0.2224, 0.3275, 0.7981], ["O", 0.8128, 0.6625, 0.9633], ["O", 0.8606, 0.3712, 0.9139], ["Zr", 0.3909, 0.617, 0.8874], ["O", 0.5029, 0.5131, 0.9655], ["Zr", 0.6737, 0.9439, 0.8685], ["O", 0.2195, 0.6031, 0.9104], ["O", 0.2728, 0.1382, 0.7829], ["O", 0.874, 0.0463, 0.7683], ["O", 0.3327, 0.8542, 0.7901], ["O", 0.0879, 0.6954, 0.8163], ["O", 0.8338, 0.1681, 0.6359], ["Zr", 0.6644, 0.6902, 0.6658], ["O", 0.6118, 0.2853, 0.8912], ["O", 0.679, 0.849, 0.6358], ["O", 0.3696, 0.23, 0.6929], ["O", 0.6997, 0.3712, 0.7046], ["O", 0.8067, 0.4137, 0.8221], ["Zr", 0.9797, 0.1506, 0.7318], ["O", 0.415, 0.039, 0.9171], ["Zr", 0.6554, 0.6733, 0.9412], ["O", 0.4416, 0.0901, 0.8193], ["O", 0.8319, 0.1787, 0.9611], ["O", 0.5987, 0.7983, 0.7947], ["Zr", 0.8938, 0.5955, 0.7944], ["O", 0.4433, 0.3925, 0.8048], ["Zr", 0.3353, 0.9929, 0.873], ["Zr", 0.4808, 0.3741, 0.8824], ["O", 0.3074, 0.1752, 0.877], ["Zr", 0.6563, 0.1903, 0.9312], ["O", 0.5098, 0.5389, 0.908], ["O", 0.5604, 0.7229, 0.8574], ["O", 0.6625, 0.3323, 0.6409], ["Zr", 0.6738, 0.1914, 0.7348], ["O", 0.2935, 0.6193, 0.7537], ["Zr", 0.4641, 0.1364, 0.6698], ["O", 0.8992, 0.6283, 0.8744], ["O", 0.0741, 0.0326, 0.9068], ["O", 0.3341, 0.171, 0.9635], ["Zr", 0.1087, 0.1903, 0.8728], ["Zr", 0.2051, 0.6247, 0.7918], ["O", 0.0292, 0.6068, 0.6917], ["O", 0.9217, 0.3145, 0.8576], ["O", 0.9987, 0.8421, 0.7828], ["Zr", 0.3601, 0.819, 0.9352], ["O", 0.0613, 0.3946, 0.7955], ["Zr", 0.6452, 0.5077, 0.7285], ["Dy", 0.1297, 0.1371, 0.6701], ["O", 0.1645, 0.3505, 0.697], ["O", 0.3371, 0.6828, 0.966], ["Zr", 0.9676, 0.8365, 0.8815], ["O", 0.9932, 0.9936, 0.6371], ["Zr", 0.0603, 0.4225, 0.9334], ["Zr", 0.834, 0.5022, 0.6685], ["O", 0.0842, 0.2007, 0.8279], ["Zr", 0.8753, 0.2618, 0.8166], ["O", 0.1081, 0.069, 0.7186], ["Zr", 0.8022, 0.84, 0.7776], ["Zr", 0.2017, 0.0119, 0.9377], ["Zr", 0.3162, 0.4953, 0.67], ["O", 0.0384, 0.2518, 0.9069], ["Zr", 0.7199, 0.0249, 0.6669], ["O", 0.6218, 0.1053, 0.693], ["O", 0.4499, 0.8969, 0.8651], ["O", 0.498, 0.5297, 0.6384], ["O", 0.501, 0.5584, 0.6943], ["O", 0.6906, 0.8508, 0.9641], ["O", 0.3285, 0.1513, 0.638], ["O", 0.9009, 0.0882, 0.6901], ["O", 0.78, 0.6348, 0.6921], ["O", 0.5807, 0.9689, 0.7485], ["Dy", 0.1012, 0.5037, 0.7256], ["O", 0.7522, 0.6727, 0.8072], ["O", 0.8059, 0.8033, 0.91], ["O", 0.6563, 0.3156, 0.9631], ["O", 0.7101, 0.4549, 0.7666], ["O", 0.1924, 0.8467, 0.9626], ["O", 0.5097, 0.784, 0.9151], ["O", 0.3122, 0.6555, 0.6389], ["O", 0.0086, 0.5134, 0.9651], ["O", 0.3028, 0.6491, 0.6953], ["O", 0.4471, 0.4223, 0.7438], ["O", 0.514, 0.0105, 0.6385], ["O", 0.6028, 0.4807, 0.8507], ["O", 0.6854, 0.1911, 0.7841], ["Zr", 0.1954, 0.9313, 0.8043], ["Zr", 0.5192, 0.2612, 0.7912], ["O", 0.715, 0.0629, 0.9047], ["O", 0.2994, 0.4103, 0.8703], ["O", 0.1459, 0.9391, 0.8465], ["O", 0.8937, 0.9839, 0.8654], ["O", 0.1885, 0.3338, 0.6382], ["Zr", 0.5549, 0.9699, 0.7937], ["Dy", 0.8841, 0.0357, 0.9311], ["Dy", 0.4976, 0.7373, 0.7289], ["O", 0.0248, 0.5844, 0.7637], ["O", 0.1579, 0.8248, 0.6355], ["O", 0.7092, 0.0481, 0.8291], ["O", 0.1522, 0.3469, 0.9629], ["O", 0.4847, 0.1867, 0.7484], ["O", 0.3192, 0.9431, 0.6861], ["Zr", 0.3051, 0.213, 0.736], ["O", 0.9851, 0.5071, 0.6382], ["O", 0.8927, 0.2868, 0.7323], ["O", 0.0261, 0.0021, 0.9634], ["O", 0.5151, 0.9963, 0.9628], ["Zr", 0.5472, 0.601, 0.8218], ["Zr", 0.8173, 0.4179, 0.8728], ["Zr", 0.2139, 0.7486, 0.6691], ["O", 0.8094, 0.6454, 0.6376], ["O", 0.1653, 0.2866, 0.755], ["O", 0.6999, 0.7189, 0.7435], ["O", 0.1684, 0.8581, 0.9006]]}, "structure_after_r2scan": {"lattice_angstrom": [[9.228, 5.328, 0.0], [-9.228, 5.328, 0.0], [0.0, 0.0, 45.542]], "sites_fractional": [["Si", 0.9979, 0.5, 0.6023], ["Si", 0.1632, 0.8308, 0.6005], ["Si", 0.9959, 0.9951, 0.6021], ["Si", 0.1675, 0.3288, 0.6023], ["Si", 0.3275, 0.6619, 0.6019], ["Si", 0.3301, 0.1606, 0.6027], ["Si", 0.4975, 0.5015, 0.602], ["Si", 0.6681, 0.8347, 0.6001], ["Si", 0.501, 0.9984, 0.6022], ["Si", 0.6646, 0.3299, 0.6034], ["Si", 0.83, 0.6614, 0.6015], ["Si", 0.8334, 0.1662, 0.6013], ["C", 0.1644, 0.6643, 0.5876], ["C", 0.3336, 0.9977, 0.5882], ["C", 0.1652, 0.1625, 0.5884], ["C", 0.331, 0.4979, 0.5882], ["C", 0.497, 0.8298, 0.5887], ["C", 0.498, 0.3323, 0.59], ["C", 0.6654, 0.6654, 0.5879], ["C", 0.8331, 0.0002, 0.5871], ["C", 0.6656, 0.166, 0.5882], ["C", 0.83, 0.4956, 0.5882], ["C", 0.9958, 0.8291, 0.5879], ["C", 0.0017, 0.3338, 0.5891], ["Si", 0.1662, 0.6659, 0.5464], ["Si", 0.3337, 0.9998, 0.5466], ["Si", 0.1664, 0.1658, 0.5468], ["Si", 0.3327, 0.4995, 0.5466], ["Si", 0.499, 0.8327, 0.5467], ["Si", 0.4996, 0.3331, 0.5473], ["Si", 0.6665, 0.6663, 0.5464], ["Si", 0.8336, 0.0002, 0.5462], ["Si", 0.6663, 0.1668, 0.5467], ["Si", 0.8326, 0.4989, 0.5467], ["Si", 0.9989, 0.8324, 0.5465], ["Si", 0.0006, 0.3336, 0.547], ["C", 0.1667, 0.5, 0.5327], ["C", 0.3333, 0.8333, 0.5327], ["C", 0.1667, 1.0, 0.5327], ["C", 0.3333, 0.3333, 0.5327], ["C", 0.5, 0.6667, 0.5327], ["C", 0.5, 0.1667, 0.5327], ["C", 0.6667, 0.5, 0.5327], ["C", 0.8333, 0.8333, 0.5327], ["C", 0.6667, 1.0, 0.5327], ["C", 0.8333, 0.3333, 0.5327], ["C", 0.0, 0.6667, 0.5327], ["C", 0.0, 0.1667, 0.5327], ["Si", 0.1667, 0.5, 0.4912], ["Si", 0.3333, 0.8333, 0.4912], ["Si", 0.1667, 1.0, 0.4912], ["Si", 0.3333, 0.3333, 0.4912], ["Si", 0.5, 0.6667, 0.4912], ["Si", 0.5, 0.1667, 0.4912], ["Si", 0.6667, 0.5, 0.4912], ["Si", 0.8333, 0.8333, 0.4912], ["Si", 0.6667, 1.0, 0.4912], ["Si", 0.8333, 0.3333, 0.4912], ["Si", 0.0, 0.6667, 0.4912], ["Si", 0.0, 0.1667, 0.4912], ["C", 0.1667, 0.6667, 0.4773], ["C", 0.3333, 0.0, 0.4773], ["C", 0.1667, 0.1667, 0.4773], ["C", 0.3333, 0.5, 0.4773], ["C", 0.5, 0.8333, 0.4773], ["C", 0.5, 0.3333, 0.4773], ["C", 0.6667, 0.6667, 0.4773], ["C", 0.8333, 0.0, 0.4773], ["C", 0.6667, 0.1667, 0.4773], ["C", 0.8333, 0.5, 0.4773], ["C", 0.0, 0.8333, 0.4773], ["C", 0.0, 0.3333, 0.4773], ["Si", 0.1667, 0.6667, 0.4359], ["Si", 0.3333, 0.0, 0.4359], ["Si", 0.1667, 0.1667, 0.4359], ["Si", 0.3333, 0.5, 0.4359], ["Si", 0.5, 0.8333, 0.4359], ["Si", 0.5, 0.3333, 0.4359], ["Si", 0.6667, 0.6667, 0.4359], ["Si", 0.8333, 0.0, 0.4359], ["Si", 0.6667, 0.1667, 0.4359], ["Si", 0.8333, 0.5, 0.4359], ["Si", 0.0, 0.8333, 0.4359], ["Si", 0.0, 0.3333, 0.4359], ["C", 1.0, 0.5, 0.4222], ["C", 0.1667, 0.8333, 0.4222], ["C", 0.0, 0.0, 0.4222], ["C", 0.1667, 0.3333, 0.4222], ["C", 0.3333, 0.6667, 0.4222], ["C", 0.3333, 0.1667, 0.4222], ["C", 0.5, 0.5, 0.4222], ["C", 0.6667, 0.8333, 0.4222], ["C", 0.5, 1.0, 0.4222], ["C", 0.6667, 0.3333, 0.4222], ["C", 0.8333, 0.6667, 0.4222], ["C", 0.8333, 0.1667, 0.4222], ["Si", 1.0, 0.5, 0.3806], ["Si", 0.1667, 0.8333, 0.3806], ["Si", 0.0, 0.0, 0.3806], ["Si", 0.1667, 0.3333, 0.3806], ["Si", 0.3333, 0.6667, 0.3806], ["Si", 0.3333, 0.1667, 0.3806], ["Si", 0.5, 0.5, 0.3806], ["Si", 0.6667, 0.8333, 0.3806], ["Si", 0.5, 1.0, 0.3806], ["Si", 0.6667, 0.3333, 0.3806], ["Si", 0.8333, 0.6667, 0.3806], ["Si", 0.8333, 0.1667, 0.3806], ["C", 0.1667, 0.6667, 0.3667], ["C", 0.3333, 0.0, 0.3667], ["C", 0.1667, 0.1667, 0.3667], ["C", 0.3333, 0.5, 0.3667], ["C", 0.5, 0.8333, 0.3667], ["C", 0.5, 0.3333, 0.3667], ["C", 0.6667, 0.6667, 0.3667], ["C", 0.8333, 0.0, 0.3667], ["C", 0.6667, 0.1667, 0.3667], ["C", 0.8333, 0.5, 0.3667], ["C", 0.0, 0.8333, 0.3667], ["C", 0.0, 0.3333, 0.3667], ["H", 0.1667, 0.6667, 0.3432], ["H", 0.3333, 0.0, 0.3432], ["H", 0.1667, 0.1667, 0.3432], ["H", 0.3333, 0.5, 0.3432], ["H", 0.5, 0.8333, 0.3432], ["H", 0.5, 0.3333, 0.3432], ["H", 0.6667, 0.6667, 0.3432], ["H", 0.8333, 0.0, 0.3432], ["H", 0.6667, 0.1667, 0.3432], ["H", 0.8333, 0.5, 0.3432], ["H", 0.0, 0.8333, 0.3432], ["H", 0.0, 0.3333, 0.3432], ["Si", 0.0002, 0.5037, 0.0006], ["Si", 0.1715, 0.835, 0.9998], ["Si", 0.0081, 0.0015, 0.0004], ["Si", 0.1644, 0.3363, 0.9993], ["Si", 0.3346, 0.6683, 0.0018], ["Si", 0.3365, 0.1709, 0.9995], ["Si", 0.4985, 0.5019, 0.0011], ["Si", 0.6709, 0.8371, 0.0007], ["Si", 0.5039, 0.9994, 0.9993], ["Si", 0.6649, 0.3314, 0.9988], ["Si", 0.8286, 0.6659, 0.998], ["Si", 0.8347, 0.1721, 0.999], ["C", 0.1678, 0.6693, 0.0143], ["C", 0.337, 0.0027, 0.013], ["C", 0.1699, 0.1708, 0.0134], ["C", 0.3314, 0.5, 0.0141], ["C", 0.5033, 0.8351, 0.0141], ["C", 0.5016, 0.3354, 0.0133], ["C", 0.6672, 0.6692, 0.0143], ["C", 0.8394, 0.0052, 0.0125], ["C", 0.6674, 0.1669, 0.0133], ["C", 0.8308, 0.5006, 0.0125], ["C", 0.001, 0.831, 0.0126], ["C", 0.9989, 0.3356, 0.0139], ["Si", 0.1665, 0.6672, 0.0555], ["Si", 0.3342, 0.0005, 0.0549], ["Si", 0.1674, 0.1677, 0.055], ["Si", 0.3325, 0.4996, 0.0554], ["Si", 0.5008, 0.8337, 0.0554], ["Si", 0.5003, 0.3334, 0.055], ["Si", 0.6669, 0.6671, 0.0553], ["Si", 0.8347, 0.0014, 0.0549], ["Si", 0.6668, 0.1667, 0.0549], ["Si", 0.8322, 0.5, 0.0546], ["Si", 0.9999, 0.8321, 0.0547], ["Si", 0.9994, 0.3333, 0.0551], ["C", 0.1667, 0.5, 0.069], ["C", 0.3333, 0.8333, 0.069], ["C", 0.1667, 1.0, 0.069], ["C", 0.3333, 0.3333, 0.069], ["C", 0.5, 0.6667, 0.069], ["C", 0.5, 0.1667, 0.069], ["C", 0.6667, 0.5, 0.069], ["C", 0.8333, 0.8333, 0.069], ["C", 0.6667, 1.0, 0.069], ["C", 0.8333, 0.3333, 0.069], ["C", 0.0, 0.6667, 0.069], ["C", 0.0, 0.1667, 0.069], ["Si", 0.1667, 0.5, 0.1106], ["Si", 0.3333, 0.8333, 0.1106], ["Si", 0.1667, 1.0, 0.1106], ["Si", 0.3333, 0.3333, 0.1106], ["Si", 0.5, 0.6667, 0.1106], ["Si", 0.5, 0.1667, 0.1106], ["Si", 0.6667, 0.5, 0.1106], ["Si", 0.8333, 0.8333, 0.1106], ["Si", 0.6667, 1.0, 0.1106], ["Si", 0.8333, 0.3333, 0.1106], ["Si", 0.0, 0.6667, 0.1106], ["Si", 0.0, 0.1667, 0.1106], ["C", 0.1667, 0.6667, 0.1244], ["C", 0.3333, 0.0, 0.1244], ["C", 0.1667, 0.1667, 0.1244], ["C", 0.3333, 0.5, 0.1244], ["C", 0.5, 0.8333, 0.1244], ["C", 0.5, 0.3333, 0.1244], ["C", 0.6667, 0.6667, 0.1244], ["C", 0.8333, 0.0, 0.1244], ["C", 0.6667, 0.1667, 0.1244], ["C", 0.8333, 0.5, 0.1244], ["C", 0.0, 0.8333, 0.1244], ["C", 0.0, 0.3333, 0.1244], ["Si", 0.1667, 0.6667, 0.1659], ["Si", 0.3333, 0.0, 0.1659], ["Si", 0.1667, 0.1667, 0.1659], ["Si", 0.3333, 0.5, 0.1659], ["Si", 0.5, 0.8333, 0.1659], ["Si", 0.5, 0.3333, 0.1659], ["Si", 0.6667, 0.6667, 0.1659], ["Si", 0.8333, 0.0, 0.1659], ["Si", 0.6667, 0.1667, 0.1659], ["Si", 0.8333, 0.5, 0.1659], ["Si", 0.0, 0.8333, 0.1659], ["Si", 0.0, 0.3333, 0.1659], ["C", 1.0, 0.5, 0.1796], ["C", 0.1667, 0.8333, 0.1796], ["C", 0.0, 0.0, 0.1796], ["C", 0.1667, 0.3333, 0.1796], ["C", 0.3333, 0.6667, 0.1796], ["C", 0.3333, 0.1667, 0.1796], ["C", 0.5, 0.5, 0.1796], ["C", 0.6667, 0.8333, 0.1796], ["C", 0.5, 1.0, 0.1796], ["C", 0.6667, 0.3333, 0.1796], ["C", 0.8333, 0.6667, 0.1796], ["C", 0.8333, 0.1667, 0.1796], ["Si", 1.0, 0.5, 0.2211], ["Si", 0.1667, 0.8333, 0.2211], ["Si", 0.0, 0.0, 0.2211], ["Si", 0.1667, 0.3333, 0.2211], ["Si", 0.3333, 0.6667, 0.2211], ["Si", 0.3333, 0.1667, 0.2211], ["Si", 0.5, 0.5, 0.2211], ["Si", 0.6667, 0.8333, 0.2211], ["Si", 0.5, 1.0, 0.2211], ["Si", 0.6667, 0.3333, 0.2211], ["Si", 0.8333, 0.6667, 0.2211], ["Si", 0.8333, 0.1667, 0.2211], ["C", 0.1667, 0.6667, 0.235], ["C", 0.3333, 0.0, 0.235], ["C", 0.1667, 0.1667, 0.235], ["C", 0.3333, 0.5, 0.235], ["C", 0.5, 0.8333, 0.235], ["C", 0.5, 0.3333, 0.235], ["C", 0.6667, 0.6667, 0.235], ["C", 0.8333, 0.0, 0.235], ["C", 0.6667, 0.1667, 0.235], ["C", 0.8333, 0.5, 0.235], ["C", 0.0, 0.8333, 0.235], ["C", 0.0, 0.3333, 0.235], ["H", 0.1667, 0.6667, 0.2585], ["H", 0.3333, 0.0, 0.2585], ["H", 0.1667, 0.1667, 0.2585], ["H", 0.3333, 0.5, 0.2585], ["H", 0.5, 0.8333, 0.2585], ["H", 0.5, 0.3333, 0.2585], ["H", 0.6667, 0.6667, 0.2585], ["H", 0.8333, 0.0, 0.2585], ["H", 0.6667, 0.1667, 0.2585], ["H", 0.8333, 0.5, 0.2585], ["H", 0.0, 0.8333, 0.2585], ["H", 0.0, 0.3333, 0.2585], ["O", 0.325, 0.5237, 0.8121], ["O", 0.64, 0.8229, 0.6905], ["Zr", 0.2116, 0.3017, 0.7997], ["O", 0.8039, 0.6648, 0.9622], ["O", 0.8487, 0.3535, 0.914], ["Zr", 0.3727, 0.6088, 0.8861], ["O", 0.4963, 0.5108, 0.9656], ["Zr", 0.697, 0.9086, 0.8727], ["O", 0.2079, 0.584, 0.9125], ["O", 0.2626, 0.1001, 0.7855], ["O", 0.8642, 0.0132, 0.7692], ["O", 0.3343, 0.8326, 0.7942], ["O", 0.0767, 0.6632, 0.8166], ["O", 0.8302, 0.1629, 0.6369], ["Zr", 0.6628, 0.6787, 0.6655], ["O", 0.5995, 0.2696, 0.8927], ["O", 0.6764, 0.8407, 0.6363], ["O", 0.364, 0.2043, 0.6952], ["O", 0.6943, 0.3501, 0.7048], ["O", 0.7959, 0.3862, 0.823], ["Zr", 0.9694, 0.124, 0.733], ["O", 0.4141, 0.0207, 0.9163], ["Zr", 0.6368, 0.6653, 0.9398], ["O", 0.4212, 0.0676, 0.8284], ["O", 0.8313, 0.1774, 0.9618], ["O", 0.5971, 0.766, 0.7948], ["Zr", 0.88, 0.556, 0.7936], ["O", 0.4319, 0.3583, 0.8066], ["Zr", 0.3313, 0.9693, 0.8728], ["Zr", 0.4642, 0.3553, 0.8845], ["O", 0.2876, 0.1498, 0.8849], ["Zr", 0.6472, 0.1754, 0.9316], ["O", 0.4974, 0.5239, 0.9076], ["O", 0.5513, 0.7029, 0.8564], ["O", 0.666, 0.3287, 0.6403], ["Zr", 0.6694, 0.1795, 0.7364], ["O", 0.2893, 0.6004, 0.7535], ["Zr", 0.4514, 0.1084, 0.6705], ["O", 0.8861, 0.6087, 0.877], ["O", 0.0471, 0.0089, 0.9088], ["O", 0.3328, 0.1667, 0.9632], ["Zr", 0.1028, 0.1754, 0.8752], ["Zr", 0.198, 0.598, 0.7918], ["O", 0.0197, 0.5837, 0.6923], ["O", 0.9056, 0.2893, 0.8593], ["O", 0.9887, 0.807, 0.7836], ["Zr", 0.349, 0.8058, 0.934], ["O", 0.0523, 0.3702, 0.7973], ["Zr", 0.6329, 0.4814, 0.7276], ["Dy", 0.127, 0.1283, 0.6704], ["O", 0.1654, 0.3383, 0.6971], ["O", 0.3343, 0.6806, 0.9662], ["Zr", 0.9655, 0.819, 0.8828], ["O", 0.9898, 0.9894, 0.6374], ["Zr", 0.0472, 0.4069, 0.9346], ["Zr", 0.8272, 0.4863, 0.6677], ["O", 0.073, 0.1829, 0.8298], ["Zr", 0.866, 0.2282, 0.8193], ["O", 0.0988, 0.0465, 0.7187], ["Zr", 0.7964, 0.8063, 0.7772], ["Zr", 0.1999, 0.0108, 0.9368], ["Zr", 0.3142, 0.4848, 0.6697], ["O", 0.0294, 0.2359, 0.9083], ["Zr", 0.7176, 0.0145, 0.6671], ["O", 0.6148, 0.087, 0.6946], ["O", 0.3704, 0.8078, 0.8724], ["O", 0.4956, 0.5228, 0.6386], ["O", 0.4966, 0.5434, 0.6949], ["O", 0.6858, 0.8461, 0.9642], ["O", 0.3275, 0.1468, 0.6389], ["O", 0.8982, 0.0777, 0.6905], ["O", 0.7699, 0.6121, 0.692], ["O", 0.58, 0.9457, 0.7493], ["Dy", 0.0962, 0.483, 0.725], ["O", 0.7391, 0.6321, 0.806], ["O", 0.777, 0.8024, 0.9056], ["O", 0.6514, 0.3064, 0.9629], ["O", 0.7055, 0.4166, 0.7643], ["O", 0.1919, 0.8469, 0.9627], ["O", 0.5016, 0.7606, 0.9162], ["O", 0.3092, 0.647, 0.6387], ["O", 0.0051, 0.5098, 0.9651], ["O", 0.297, 0.6345, 0.6951], ["O", 0.4376, 0.3892, 0.7448], ["O", 0.5137, 0.0038, 0.6385], ["O", 0.5935, 0.4556, 0.8524], ["O", 0.6715, 0.1584, 0.7875], ["Zr", 0.1796, 0.8932, 0.8065], ["Zr", 0.4981, 0.2182, 0.7951], ["O", 0.7092, 0.0419, 0.9048], ["O", 0.2897, 0.3917, 0.87], ["O", 0.1342, 0.9092, 0.8485], ["O", 0.902, 0.9622, 0.862], ["O", 0.1853, 0.3263, 0.6385], ["Zr", 0.5574, 0.9345, 0.7939], ["Dy", 0.8756, 0.0254, 0.9349], ["Dy", 0.4929, 0.7199, 0.728], ["O", 0.0224, 0.5591, 0.7637], ["O", 0.1575, 0.8232, 0.6359], ["O", 0.6978, 0.0113, 0.8321], ["O", 0.1468, 0.3392, 0.9636], ["O", 0.4706, 0.1493, 0.7516], ["O", 0.309, 0.9172, 0.6861], ["Zr", 0.2962, 0.1807, 0.7377], ["O", 0.9929, 0.513, 0.6384], ["O", 0.8874, 0.2638, 0.7348], ["O", 0.0285, 0.9999, 0.9643], ["O", 0.5127, 0.9907, 0.9628], ["Zr", 0.5396, 0.5711, 0.8226], ["Zr", 0.8, 0.3982, 0.873], ["Zr", 0.1973, 0.7228, 0.6675], ["O", 0.8097, 0.641, 0.638], ["O", 0.1551, 0.2531, 0.7569], ["O", 0.6902, 0.6895, 0.7432], ["O", 0.1572, 0.8476, 0.9031]]}, "definitions": "The barrier for holes is the channel's valence edge less the insulator's, and that for electrons is the insulator's conduction edge less the channel's. By our own rule, the glass's valence edge passes over one filled level for every 20 anions, which in oxides usually puts it 0.2 to 0.7 eV under the highest, and with nitrogen can put it further. Its conduction edge passes over up to as many empty levels that are spread over fewer than ten atoms.", "run_times": ["r²SCAN and HSE06 on the channel's crystal in our DFT code (8 atoms): 8 s on 16 vCPUs (Intel Xeon).", "melt, quench and vibrations of the glass with PET-MAD, 6 runs (103 atoms): 957 to 1,817 s each on 4 vCPUs (AMD EPYC, Intel Xeon).", "r²SCAN relaxation of the glass in our DFT code, 6 runs (103 atoms): 109 to 394 s each on 16 vCPUs (AMD EPYC, Intel Xeon).", "levels of the glass in our DFT code, once with HSE06 and twice with dielectric-dependent PBE0, 6 runs (103 atoms): 258 to 409 s each on 16 vCPUs (AMD EPYC, Intel Xeon).", "melt and quench of the insulator on the channel with PET-MAD, 10 runs (283 atoms): 1,146 to 1,542 s each on 16 vCPUs (AMD EPYC).", "r²SCAN relaxation of the stack in our DFT code, 10 runs (379 atoms): 193 to 1,032 s each on 16 vCPUs (AMD EPYC, Intel Xeon)."]}